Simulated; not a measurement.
{"formula": "ZnS", "space_group": "P3m1", "property": "electric field gradients and quadrupole couplings", "method": {"name": "r²SCAN", "program": "dft", "known_error": "In our tests on 74 crystals, 83 quadrupole couplings of various elements lay typically 10% from the measured ones, and within 25% four times in five, though small ones can be far off."}, "notes": ["The gradients are for atoms at rest. Vzz is the tensor's principal value of largest size. A coupling is the size of eQVzz/h, for the isotope's tabulated quadrupole moment Q (Stone, IAEA, INDC(NDS)-0833, 2021). A site's number counts its element's sites in the structure's order.", "The remaining notes are on the crystal's structure and ground state.", "The gap in r²SCAN is typically 20 to 30% too narrow, by our tests."], "values": {"sites": {"Zn1": {"Vzz_1e21_V_per_m2": 0.042, "asymmetry": 0.0, "Vzz_axis": "along c (towards a neighbouring S)", "isotope": "67Zn", "quadrupole_coupling_size_MHz": 0.124, "highest_NQR_line_MHz": 0.037}, "Zn2": {"Vzz_1e21_V_per_m2": 0.026, "asymmetry": 0.0, "Vzz_axis": "along c (towards a neighbouring S)", "isotope": "67Zn", "quadrupole_coupling_size_MHz": 0.077, "highest_NQR_line_MHz": 0.023}, "Zn3": {"Vzz_1e21_V_per_m2": 0.041, "asymmetry": 0.0, "Vzz_axis": "along c (towards a neighbouring S)", "isotope": "67Zn", "quadrupole_coupling_size_MHz": 0.122, "highest_NQR_line_MHz": 0.037}, "Zn4": {"Vzz_1e21_V_per_m2": 0.029, "asymmetry": 0.0, "Vzz_axis": "along c (towards a neighbouring S)", "isotope": "67Zn", "quadrupole_coupling_size_MHz": 0.085, "highest_NQR_line_MHz": 0.026}, "Zn5": {"Vzz_1e21_V_per_m2": 0.008, "asymmetry": 0.0, "Vzz_axis": "along c (towards a neighbouring S)", "isotope": "67Zn", "quadrupole_coupling_size_MHz": 0.024, "highest_NQR_line_MHz": 0.007}, "Zn6": {"Vzz_1e21_V_per_m2": 0.011, "asymmetry": 0.0, "Vzz_axis": "along c (towards a neighbouring S)", "isotope": "67Zn", "quadrupole_coupling_size_MHz": 0.032, "highest_NQR_line_MHz": 0.01}, "Zn7": {"Vzz_1e21_V_per_m2": -0.076, "asymmetry": 0.0, "Vzz_axis": "along c (towards a neighbouring S)", "isotope": "67Zn", "quadrupole_coupling_size_MHz": 0.224, "highest_NQR_line_MHz": 0.067}, "Zn8": {"Vzz_1e21_V_per_m2": 0.01, "asymmetry": 0.0, "Vzz_axis": "along c (towards a neighbouring S)", "isotope": "67Zn", "quadrupole_coupling_size_MHz": 0.031, "highest_NQR_line_MHz": 0.009}, "Zn9": {"Vzz_1e21_V_per_m2": 0.041, "asymmetry": 0.0, "Vzz_axis": "along c (towards a neighbouring S)", "isotope": "67Zn", "quadrupole_coupling_size_MHz": 0.122, "highest_NQR_line_MHz": 0.037}, "Zn10": {"Vzz_1e21_V_per_m2": 0.026, "asymmetry": 0.0, "Vzz_axis": "along c (towards a neighbouring S)", "isotope": "67Zn", "quadrupole_coupling_size_MHz": 0.077, "highest_NQR_line_MHz": 0.023}, "Zn11": {"Vzz_1e21_V_per_m2": 0.009, "asymmetry": 0.0, "Vzz_axis": "along c (towards a neighbouring S)", "isotope": "67Zn", "quadrupole_coupling_size_MHz": 0.027, "highest_NQR_line_MHz": 0.008}, "Zn12": {"Vzz_1e21_V_per_m2": -0.075, "asymmetry": 0.0, "Vzz_axis": "along c (towards a neighbouring S)", "isotope": "67Zn", "quadrupole_coupling_size_MHz": 0.222, "highest_NQR_line_MHz": 0.067}, "Zn13": {"Vzz_1e21_V_per_m2": 0.008, "asymmetry": 0.0, "Vzz_axis": "along c (towards a neighbouring S)", "isotope": "67Zn", "quadrupole_coupling_size_MHz": 0.024, "highest_NQR_line_MHz": 0.007}, "Zn14": {"Vzz_1e21_V_per_m2": -0.075, "asymmetry": 0.0, "Vzz_axis": "along c (towards a neighbouring S)", "isotope": "67Zn", "quadrupole_coupling_size_MHz": 0.222, "highest_NQR_line_MHz": 0.067}, "Zn15": {"Vzz_1e21_V_per_m2": -0.076, "asymmetry": 0.0, "Vzz_axis": "along c (towards a neighbouring S)", "isotope": "67Zn", "quadrupole_coupling_size_MHz": 0.225, "highest_NQR_line_MHz": 0.068}, "Zn16": {"Vzz_1e21_V_per_m2": 0.009, "asymmetry": 0.0, "Vzz_axis": "along c (towards a neighbouring S)", "isotope": "67Zn", "quadrupole_coupling_size_MHz": 0.026, "highest_NQR_line_MHz": 0.008}, "Zn17": {"Vzz_1e21_V_per_m2": 0.042, "asymmetry": 0.0, "Vzz_axis": "along c (towards a neighbouring S)", "isotope": "67Zn", "quadrupole_coupling_size_MHz": 0.124, "highest_NQR_line_MHz": 0.037}, "Zn18": {"Vzz_1e21_V_per_m2": 0.029, "asymmetry": 0.0, "Vzz_axis": "along c (towards a neighbouring S)", "isotope": "67Zn", "quadrupole_coupling_size_MHz": 0.084, "highest_NQR_line_MHz": 0.025}, "S1": {"Vzz_1e21_V_per_m2": 0.076, "asymmetry": 0.0, "isotope": "33S", "quadrupole_coupling_size_MHz": 0.128, "highest_NQR_line_MHz": 0.064}, "S2": {"Vzz_1e21_V_per_m2": 0.013, "asymmetry": 0.0, "isotope": "33S", "quadrupole_coupling_size_MHz": 0.022, "highest_NQR_line_MHz": 0.011}, "S3": {"Vzz_1e21_V_per_m2": 0.077, "asymmetry": 0.0, "isotope": "33S", "quadrupole_coupling_size_MHz": 0.13, "highest_NQR_line_MHz": 0.065}, "S4": {"Vzz_1e21_V_per_m2": 0.0}, "S5": {"Vzz_1e21_V_per_m2": 0.0}, "S6": {"Vzz_1e21_V_per_m2": 0.013, "asymmetry": 0.0, "isotope": "33S", "quadrupole_coupling_size_MHz": 0.021, "highest_NQR_line_MHz": 0.011}, "S7": {"Vzz_1e21_V_per_m2": 0.199, "asymmetry": 0.0, "isotope": "33S", "quadrupole_coupling_size_MHz": 0.334, "highest_NQR_line_MHz": 0.167}, "S8": {"Vzz_1e21_V_per_m2": 0.0}, "S9": {"Vzz_1e21_V_per_m2": 0.013, "asymmetry": 0.0, "isotope": "33S", "quadrupole_coupling_size_MHz": 0.021, "highest_NQR_line_MHz": 0.011}, "S10": {"Vzz_1e21_V_per_m2": 0.077, "asymmetry": 0.0, "isotope": "33S", "quadrupole_coupling_size_MHz": 0.129, "highest_NQR_line_MHz": 0.065}, "S11": {"Vzz_1e21_V_per_m2": 0.0}, "S12": {"Vzz_1e21_V_per_m2": 0.2, "asymmetry": 0.0, "isotope": "33S", "quadrupole_coupling_size_MHz": 0.337, "highest_NQR_line_MHz": 0.169}, "S13": {"Vzz_1e21_V_per_m2": 0.0}, "S14": {"Vzz_1e21_V_per_m2": 0.2, "asymmetry": 0.0, "isotope": "33S", "quadrupole_coupling_size_MHz": 0.337, "highest_NQR_line_MHz": 0.168}, "S15": {"Vzz_1e21_V_per_m2": 0.199, "asymmetry": 0.0, "isotope": "33S", "quadrupole_coupling_size_MHz": 0.334, "highest_NQR_line_MHz": 0.167}, "S16": {"Vzz_1e21_V_per_m2": 0.0}, "S17": {"Vzz_1e21_V_per_m2": 0.014, "asymmetry": 0.0, "isotope": "33S", "quadrupole_coupling_size_MHz": 0.024, "highest_NQR_line_MHz": 0.012}, "S18": {"Vzz_1e21_V_per_m2": 0.078, "asymmetry": 0.0, "isotope": "33S", "quadrupole_coupling_size_MHz": 0.131, "highest_NQR_line_MHz": 0.066}}}, "structure": {"cell": {"a": 3.81, "c": 56.043}, "sites": [["Zn", "1a", 0, 0, 0], ["Zn", "1a", 0, 0, 0.1112], ["Zn", "1a", 0, 0, 0.2778], ["Zn", "1a", 0, 0, 0.389], ["Zn", "1a", 0, 0, 0.6112], ["Zn", "1a", 0, 0, 0.7778], ["Zn", "1b", "1/3", "2/3", 0.0556], ["Zn", "1b", "1/3", "2/3", 0.2222], ["Zn", "1b", "1/3", "2/3", 0.4445], ["Zn", "1b", "1/3", "2/3", 0.5557], ["Zn", "1b", "1/3", "2/3", 0.7222], ["Zn", "1b", "1/3", "2/3", 0.8889], ["Zn", "1c", "2/3", "1/3", 0.1667], ["Zn", "1c", "2/3", "1/3", 0.3334], ["Zn", "1c", "2/3", "1/3", 0.5001], ["Zn", "1c", "2/3", "1/3", 0.6667], ["Zn", "1c", "2/3", "1/3", 0.8333], ["Zn", "1c", "2/3", "1/3", 0.9445], ["S", "1a", 0, 0, 0.0696], ["S", "1a", 0, 0, 0.2361], ["S", "1a", 0, 0, 0.3473], ["S", "1a", 0, 0, 0.5696], ["S", "1a", 0, 0, 0.7361], ["S", "1a", 0, 0, 0.9584], ["S", "1b", "1/3", "2/3", 0.0139], ["S", "1b", "1/3", "2/3", 0.1806], ["S", "1b", "1/3", "2/3", 0.4028], ["S", "1b", "1/3", "2/3", 0.5141], ["S", "1b", "1/3", "2/3", 0.6806], ["S", "1b", "1/3", "2/3", 0.8472], ["S", "1c", "2/3", "1/3", 0.1251], ["S", "1c", "2/3", "1/3", 0.2917], ["S", "1c", "2/3", "1/3", 0.4584], ["S", "1c", "2/3", "1/3", 0.6251], ["S", "1c", "2/3", "1/3", 0.7917], ["S", "1c", "2/3", "1/3", 0.9029]], "relaxed_in": "r²SCAN", "starting_structure": "a calculated one from the Materials Project"}, "ground_state": {"method": "r²SCAN", "program": "dft", "energy_above_hull_meV_per_atom": 0, "magnetic_order": "none"}, "notes_on_the_results": {"notes": ["At S4, S5, S8, S11, S13 and S16, Vzz is under 0.005 in size, and is counted as zero."]}, "run_times": {"this_property": ["r²SCAN single point with electric field gradients (36 atoms, 100 k-points): 23 s on 16 vCPUs (AMD EPYC)."]}}